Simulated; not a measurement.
{"material": "Pd(001) on Mo-ended Mo₂B(001) (CuAl₂ structure)", "family": "metal films on borides", "design": {"metal": "Pd(001)", "substrate": "Mo2B(001):Mo"}, "interface": "Pd(001) on Mo-ended Mo₂B(001) (CuAl₂ structure)", "metal_structure": "fcc", "model": "A clean film on a clean face, at 0 K. It is strained to a common cell with at least six of its atoms to a layer, and never to a smaller one or a multiple of that, even where the two lattices match, so it usually meets the face at many different sites. The work of adhesion is the work to part them, or twice the metal's surface energy if that is less. The contact angle follows from it by the Young–Dupré equation.", "method": "r²SCAN+rVV10 with PAW at 450 eV, in the DFT code. The learned potential PET-MAD searched for the face's reconstruction and the film's placing, and DFT relaxed the lowest that it found, with the ceramic's lower half held and the film's outer layers rigid. There is no dipole correction. Each material's crystal and surface energy, and an insulator's band edges, were calculated once beforehand, and aren't among this design's timed runs.", "check_against_measurements": {"summary": "The work of adhesion was compared with published wetting, mostly read at second hand (Samsonov 1973, Passerone 2006 and 2007, and others). Nearly all is of liquid drops, whose works were divided by 0.78, the median ratio of the liquids' measured tensions to the calculated surface energies. On 18 pairs, changes were 1.21 J/m² off, against 1.36 for predicting none. All 18 were calculated to wet fully, though 13 were measured at over 90°, perhaps on oxidised faces. Each value is then twice the metal's surface energy, whatever the substrate. With one disputed pair, Cu on TiB₂, the method is no better than predicting no change. The height is unchecked. Those pairs are all on TiB₂, ZrB₂ and HfB₂, so the other borides are unchecked, as are films of Sb, Bi and compounds.", "properties": {"work of adhesion": {"bar": "missed, with an error in a change of 1.21 J/m² where at most 0.45 was allowed, and 55% of signs right where 80% were needed", "least_change_taken_as_resolved": "1.3 J/m²"}}}, "known_limit": "The work to part is the strained film's, while the metal's surface energy is the unstrained one. The contact angle, the cap on the work of adhesion and any interface energy therefore mix the two, and may be biased where the strain changes the film's area by over 5%, as it does in this cell. The size of that bias wasn't calculated.", "warnings": ["This face's ending names its highest atoms, or an ionic crystal's highest cation, which needn't make up its whole outer plane."], "work_of_adhesion_J_per_m2": 4.2, "work_to_part_J_per_m2": 5.44, "work_to_part_before_sides_relax_J_per_m2": 5.59, "work_to_part_by_PET_MAD_J_per_m2": 4.55, "given_back_as_sides_relax_J_per_m2": {"film": 0.05, "ceramic": 0.09}, "contact_angle_degrees": 0, "metal_surface_energy_J_per_m2": 2.1, "ceramic_surface_energy_mean_of_both_faces_J_per_m2": 3.36, "first_layer_above_highest_ceramic_atom_angstrom": 2.16, "first_layer_to_nearest_ceramic_atom": {"Pd–Mo": {"least_angstrom": 2.58, "mean_angstrom": 2.63, "film_atoms": 9, "film_atoms_near_the_least": 9, "near_means_within_angstrom": 0.35}, "Pd–B": {"least_angstrom": 3.17, "mean_angstrom": 3.64, "film_atoms": 9, "film_atoms_near_the_least": 1, "near_means_within_angstrom": 0.35}}, "in_the_top_angstrom_of_a_cell_of_the_bare_face": "4 Mo and 1 B", "area_angstrom2": 61.2, "film_principal_strains": [-0.0527, -0.0527], "angle_as_laid_between_film_shortest_in_plane_bond_and_face_shortest_repeat_degrees": 45.0, "k_mesh": [3, 3, 1], "crystals": ["Mo₂B is indexed in I4/mcm, with a = 5.530 Å, c = 4.740 Å, as DFT relaxed it. It started from the Crystallography Open Database's entry 1511240, which PET-MAD relaxed first."], "structure_relaxed_by_PET_MAD": {"cell_angstrom": [[5.53, 5.53, 0.0], [-5.53, 5.53, 0.0], [0.0, 0.0, 27.314]], "elements": ["Mo", "Mo", "Mo", "Mo", "Mo", "Mo", "Mo", "Mo", "B", "B", "B", "B", "Mo", "Mo", "Mo", "Mo", "Mo", "Mo", "Mo", "Mo", "B", "B", "B", "B", "Mo", "Mo", "Mo", "Mo", "Mo", "Mo", "Mo", "Mo", "B", "B", "B", "B", "Mo", "Mo", "Mo", "Mo", "Mo", "Mo", "Mo", "Mo", "B", "B", "B", "B", "Pd", "Pd", "Pd", "Pd", "Pd", "Pd", "Pd", "Pd", "Pd", "Pd", "Pd", "Pd", "Pd", "Pd", "Pd", "Pd", "Pd", "Pd", "Pd", "Pd", "Pd", "Pd", "Pd", "Pd", "Pd", "Pd", "Pd", "Pd", "Pd", "Pd", "Pd", "Pd", "Pd", "Pd", "Pd", "Pd"], "positions_angstrom": [[-1.803, 4.642, 13.316], [3.738, 4.532, 13.314], [0.99, 9.267, 13.314], [0.884, 3.722, 13.315], [1.805, 6.414, 13.316], [-3.738, 6.524, 13.315], [-0.998, 1.794, 13.315], [-0.886, 7.331, 13.316], [2.763, 8.295, 12.21], [-2.763, 8.293, 12.208], [-0.001, 0.0, 12.215], [0.0, 5.529, 12.144], [0.96, 7.349, 10.966], [0.934, 1.822, 10.962], [3.708, 6.464, 10.961], [-1.819, 6.489, 10.964], [-0.961, 3.712, 10.966], [-0.935, 9.24, 10.962], [-3.71, 4.595, 10.963], [1.818, 4.568, 10.967], [-2.764, 2.765, 9.735], [2.766, 2.765, 9.735], [0.0, -0.0, 9.728], [0.001, 5.529, 9.763], [-1.828, 4.593, 8.545], [3.703, 4.593, 8.545], [0.938, 9.233, 8.545], [0.938, 3.702, 8.545], [1.828, 6.468, 8.545], [-3.702, 6.468, 8.545], [-0.938, 1.828, 8.545], [-0.938, 7.358, 8.545], [-5.53, 5.53, 7.391], [0.0, 5.53, 7.391], [-2.765, 2.765, 7.383], [-2.765, 8.295, 7.383], [0.929, 7.368, 6.202], [0.929, 1.838, 6.202], [3.692, 6.459, 6.202], [-1.838, 6.459, 6.202], [-0.929, 3.692, 6.202], [-0.929, 9.222, 6.202], [-3.692, 4.601, 6.202], [1.838, 4.601, 6.202], [-2.765, 2.765, 5.5], [-2.765, 8.295, 5.5], [-5.53, 5.53, 5.506], [0.0, 5.53, 5.506], [0.558, 12.876, 15.518], [1.814, 10.5, 15.517], [-1.567, 14.421, 15.551], [-1.815, 11.619, 15.518], [-0.559, 9.247, 15.521], [-3.977, 13.22, 15.547], [2.162, 15.032, 15.547], [3.364, 12.622, 15.549], [-0.007, 16.585, 15.307], [0.22, 14.759, 17.644], [1.944, 12.8, 17.818], [3.698, 10.838, 17.646], [-1.74, 13.003, 17.82], [0.001, 11.055, 17.649], [1.745, 9.109, 17.816], [-3.701, 11.283, 17.645], [-1.952, 9.317, 17.817], [-0.224, 7.362, 17.648], [-0.003, 12.901, 19.868], [1.841, 11.057, 19.868], [-1.846, 14.744, 19.868], [-1.846, 11.057, 19.868], [-0.003, 9.214, 19.868], [-3.69, 12.901, 19.868], [1.841, 14.744, 19.868], [3.684, 12.901, 19.868], [-0.003, 16.587, 19.868], [-0.003, 14.744, 21.814], [1.841, 12.901, 21.814], [3.684, 11.057, 21.814], [-1.846, 12.901, 21.814], [-0.003, 11.057, 21.814], [1.841, 9.214, 21.814], [-3.69, 11.057, 21.814], [-1.846, 9.214, 21.814], [-0.003, 7.371, 21.814]]}, "structure_relaxed_by_DFT": {"cell_angstrom": [[5.53, 5.53, 0.0], [-5.53, 5.53, 0.0], [0.0, 0.0, 27.314]], "elements": ["Mo", "Mo", "Mo", "Mo", "Mo", "Mo", "Mo", "Mo", "B", "B", "B", "B", "Mo", "Mo", "Mo", "Mo", "Mo", "Mo", "Mo", "Mo", "B", "B", "B", "B", "Mo", "Mo", "Mo", "Mo", "Mo", "Mo", "Mo", "Mo", "B", "B", "B", "B", "Mo", "Mo", "Mo", "Mo", "Mo", "Mo", "Mo", "Mo", "B", "B", "B", "B", "Pd", "Pd", "Pd", "Pd", "Pd", "Pd", "Pd", "Pd", "Pd", "Pd", "Pd", "Pd", "Pd", "Pd", "Pd", "Pd", "Pd", "Pd", "Pd", "Pd", "Pd", "Pd", "Pd", "Pd", "Pd", "Pd", "Pd", "Pd", "Pd", "Pd", "Pd", "Pd", "Pd", "Pd", "Pd", "Pd"], "positions_angstrom": [[-1.833, 4.655, 13.277], [3.706, 4.536, 13.28], [0.992, 9.236, 13.28], [0.872, 3.696, 13.277], [1.834, 6.404, 13.276], [-3.706, 6.524, 13.28], [-0.996, 1.825, 13.281], [-0.876, 7.364, 13.276], [2.764, 8.295, 12.126], [-2.766, 8.295, 12.126], [-0.0, 0.001, 12.174], [-0.0, 5.53, 12.071], [0.956, 7.352, 10.915], [0.931, 1.822, 10.924], [3.708, 6.462, 10.924], [-1.822, 6.486, 10.915], [-0.957, 3.709, 10.915], [-0.932, 9.238, 10.924], [-3.709, 4.599, 10.924], [1.821, 4.573, 10.915], [-2.765, 2.765, 9.765], [2.765, 2.765, 9.765], [-0.0, 0.0, 9.745], [-0.0, 5.53, 9.792], [-1.828, 4.593, 8.545], [3.703, 4.593, 8.545], [0.938, 9.233, 8.545], [0.938, 3.702, 8.545], [1.828, 6.468, 8.545], [-3.702, 6.468, 8.545], [-0.938, 1.828, 8.545], [-0.938, 7.358, 8.545], [-5.53, 5.53, 7.391], [0.0, 5.53, 7.391], [-2.765, 2.765, 7.383], [-2.765, 8.295, 7.383], [0.929, 7.368, 6.202], [0.929, 1.838, 6.202], [3.692, 6.459, 6.202], [-1.838, 6.459, 6.202], [-0.929, 3.692, 6.202], [-0.929, 9.222, 6.202], [-3.692, 4.601, 6.202], [1.838, 4.601, 6.202], [-2.765, 2.765, 5.5], [-2.765, 8.295, 5.5], [-5.53, 5.53, 5.506], [0.0, 5.53, 5.506], [0.565, 12.869, 15.439], [1.809, 10.494, 15.439], [-1.569, 14.424, 15.496], [-1.81, 11.626, 15.439], [-0.567, 9.251, 15.439], [-3.963, 13.226, 15.494], [2.165, 15.022, 15.494], [3.364, 12.628, 15.495], [-0.001, 16.59, 15.238], [0.15, 14.758, 17.587], [1.906, 12.842, 17.751], [3.698, 10.911, 17.587], [-1.782, 12.966, 17.751], [0.0, 11.057, 17.57], [1.785, 9.151, 17.751], [-3.699, 11.212, 17.586], [-1.91, 9.277, 17.75], [-0.151, 7.364, 17.587], [-0.001, 12.902, 19.782], [1.843, 11.059, 19.782], [-1.844, 14.746, 19.782], [-1.844, 11.059, 19.782], [-0.001, 9.216, 19.782], [-3.687, 12.902, 19.782], [1.843, 14.746, 19.782], [3.686, 12.902, 19.782], [-0.001, 16.589, 19.782], [-0.001, 14.746, 21.728], [1.843, 12.902, 21.728], [3.686, 11.059, 21.728], [-1.844, 12.902, 21.728], [-0.001, 11.059, 21.728], [1.843, 9.216, 21.728], [-3.687, 11.059, 21.728], [-1.844, 9.216, 21.728], [-0.001, 7.372, 21.728]]}, "work_of_adhesion_is_capped": "The calculated work to part is larger than the metal's own work of cohesion, so the work of adhesion is the latter. The work to part is the interface's, and a margin of under about 0.1 J/m² doesn't settle which would break first.", "run_times": ["search of a film's placings with PET-MAD (84 atoms): 62 s on 16 vCPUs (AMD EPYC).", "r²SCAN+rVV10 relaxation of a slab, 5 runs (36 to 84 atoms): 29 to 210 s each on 16 vCPUs (AMD EPYC, Intel Xeon)."]}